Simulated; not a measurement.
{"formula": "AsP3", "space_group": "Pm", "property": "one free layer's structure and bands, and the energy to peel it off the crystal", "method": {"name": "r²SCAN+rVV10, with HSE06 for the gap that is marked so", "program": "dft", "known_error": "In our tests its exfoliation energies lay within the wide scatter of measurements for three crystals and 35% under the one measurement for a fourth, the gaps of 11 monolayers were on average a fifth narrower than tunnelling spectra give on a substrate (which itself narrows them), and the ionisation energies of three dichalcogenides were within 0.15 eV of the usual values on a substrate, so that with the narrow gaps their affinities came out 0.4 to 0.6 eV too large, while wide-gap BN's ionisation energy was 1.5 eV too small. Those tests were all without HSE06."}, "notes": ["Those differ slightly, which adds to the error of any difference between the runs, and can by itself fail a check.", "Energies are for each Å² that the layer has in the crystal.", "A layer's two faces differ, and the crystal's layers all point one way, so the free layer's energy includes that of the field across it, which the crystal lacks.", "X lies along the layer's a, and Y along its b.", "Here k is in the reciprocal vectors of the layer's cell.", "The layer is polar, so its ionisation energies and affinities are for its lower face and then its upper one, by the heights in its structure.", "The layer's values leave out spin–orbit coupling.", "The layer was relaxed with about 14 Å of vacuum between its images, keeping its symmetry, and wasn't tested for distortions or unstable vibrations. Its cell is converged to about 0.3% by its stress, with any steps made between relaxations in fixed cells.", "The space group and the ground state are the bulk crystal's, as are the sizes of the errors in the later notes, though their warnings about the method hold for the layer too."], "caution": "Some of these results are doubtful; see the notes after them.", "structure": {"free_layer": {"layer_group_in_its_standard_setting": "pm11", "cell": {"a": 3.341, "b": 5.786, "gamma": 90.0}, "columns": ["element", "x", "y", "height_Å"], "atoms": [["As", 0.0, 0.1721, 0.667], ["P", 0.0, 0.833, -0.667], ["P", 0.5, 0.3419, -0.667], ["P", 0.5, 0.6691, 0.529]], "relaxed_in": "r²SCAN+rVV10"}, "bulk_crystal": {"cell": {"a": 5.264, "b": 3.523, "c": 3.881, "beta": 96.71}, "sites": [["As", "1a", 0, 0, 0], ["P", "1a", 0.4745, 0, 0.0874], ["P", "1b", 0.5177, 0.5, 0.4726], ["P", "1b", 0.9502, 0.5, 0.5796]], "relaxed_in": "r²SCAN+rVV10", "starting_structure": "a calculated one from the Alexandria database"}}, "values": {"exfoliation_energy_meV_per_Å2": 11.1, "exfoliation_energy_meV_per_atom": 60, "exfoliation_energy_without_relaxing_the_layer_meV_per_Å2": 28.8, "layer_band_gap_eV": 2.02, "layer_gap_is_direct": false, "layer_least_direct_gap_eV": 2.14, "layer_valence_top_at": "a point near k = (0.12, 0.5)", "layer_conduction_bottom_at": "a point 0.7 of the way from Γ to Y", "layer_band_gap_hse06_eV": 2.54, "layer_ionisation_energy_eV": [6.29, 6.02], "layer_electron_affinity_eV": [4.27, 4.0], "layer_step_in_vacuum_level_eV": 0.27, "layer_magnetic_order": "none", "layer_thickness_between_outermost_nuclei_Å": 1.33, "layer_strain_when_freed_percent": {"least": -6.1, "greatest": -5.2}, "layer_spacing_in_the_crystal_Å": 3.29, "shortest_contact_between_layers_Å": 2.83}, "ground_state": {"method": "r²SCAN+rVV10", "program": "dft", "energy_above_hull_meV_per_atom": 77, "magnetic_order": "none"}, "notes_on_the_results": {"notes": ["Where the edges lie is less sure than the gap, since other valleys may come close.", "In HSE06, by the DFT code, at the same positions and without spin–orbit coupling or a dipole correction, the layer's gap is 2.54 eV, indirect by 0.14 eV. The crystal's gap in HSE06 is zero.", "The shortest contact between the crystal's layers is As–P, which may be partly a chemical bond, unlike those in the van der Waals crystals of our tests.", "The remaining notes are on the crystal's structure and ground state.", "The crystal's relaxation moved far from the starting structure.", "Started from a learned potential's guess instead, DFT relaxes the crystal into another form, with space group Pm and 23.54 Å³ per atom, which is 5 meV per atom lower.", "Another structure of this formula, one from Alexandria in space group Cm, lies 16 meV per atom below the crystal."]}, "run_times": {"this_property": ["r²SCAN+rVV10 single point, 13 runs (4 atoms, 2,880 k-points): 8 to 39 s each on 16 vCPUs (AMD EPYC), summing to 4.4 min.", "r²SCAN+rVV10 single point, 2 runs (4 atoms, cell with vacuum): 4 s (28 k-points) and 18 s (144 k-points) on 4 vCPUs (AMD EPYC).", "r²SCAN+rVV10 relaxation in a fixed cell, 7 runs (4 atoms, 144 k-points, cell with vacuum): from 7 s (5 steps) to 12 s (6 steps) on 16 vCPUs (AMD EPYC), summing to 72 s.", "r²SCAN+rVV10 single point with band energies, 2 runs (4 atoms, 28 k-points, cell with vacuum): 10 s (bands at 57 k-points) and 12 s (bands at 84 k-points) on 4 vCPUs (AMD EPYC).", "HSE06 single point with band energies (4 atoms, 30 k-points, bands at 8 k-points): 20 s on 16 vCPUs (AMD EPYC).", "HSE06 single point with band energies (4 atoms, 200 k-points, bands at 12 k-points): 70 s on 16 vCPUs (AMD EPYC).", "Together these used 1.9 vCPU-hours."]}}